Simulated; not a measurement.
{"formula": "Cu2RhO2(SeO4)", "space_group": "C2/c", "property": "relaxed structure and formation energy", "method": {"name": "r²SCAN", "program": "dft", "known_error": "On oxides and halides in our tests, it missed measured formation enthalpies by 0.07 eV per atom and volumes by 1% on average. Its competing phases and elements may have used any of our builds. Put on one zero, their energies agreed within 0.13 meV per atom in nine of ten, but about one magnetic run in fifty ended in another state."}, "notes": ["The hull is built from a list of measured and predicted phases of these elements, in the same method. Most of those were relaxed by a learned potential and then loosely by DFT, which in a few left the potential's cell as it was.", "In our tests the cohesive energies of 22 transition metals missed by 0.4 eV per atom on average, and a compound carries its elements' errors in proportion.", "The states at the Fermi level are averaged over about 0.1 eV.", "A label such as O1 counts that element's sites, in the structure's order.", "The formation energy is relative to fcc Cu, fcc Rh, trigonal Se and O₂ molecules.", "Our list of phases has no other structure of this formula, so none was compared.", "r²SCAN binds monovalent Cu in oxides too weakly against divalent Cu and the metal, by about 0.1 eV for each Cu atom in our test against measurement. So it makes Cu₂O unstable against CuO and Cu, though the real one is stable.", "Without a U, r²SCAN can turn an insulating oxide or halide with moments into a metal.", "r²SCAN can give a metal moments that are too large, or that the real one lacks, and can choose the wrong order."], "caution": "Some of these results are doubtful; see the notes after them.", "values": {"formation_energy_eV_per_atom": -0.703, "energy_above_hull_meV_per_atom": 135, "cohesive_energy_eV_per_atom": 3.98, "band_gap_eV": 0.0, "states_at_fermi_level_per_eV_per_atom": 0.45, "unenhanced_sommerfeld_coefficient_mJ_per_K2_per_mol_of_atoms": 1.06, "density_g_per_cm3": 6.07, "volume_Å3_per_atom": 11.08, "magnetic_order": "ferromagnetic", "kind_of_order_is_decided_in_this_method": false, "net_moment_μB_per_formula_unit": 1.0, "dimensions_of_bonding": 3, "is_polar": false, "nearest_neighbours_Å": {"Se–O": 1.71, "Cu–O": 1.89, "Rh–O": 1.98}, "neighbours": {"Cu": "4 O at 1.89 to 2.04 Å [CuO₄ tetrahedron, angles 101 to 129°]", "Rh": "6 O (2 at 1.98, 2 at 1.99 and 2 at 2.01 Å) [RhO₆ octahedron, angles 81 to 101°]", "Se": "6 O (2 at 1.71, 2 at 1.93 and 2 at 2.28 Å, the nearest two 103° apart)", "O1": "1 Cu at 1.89 Å, 1 Se at 1.93 Å and 1 Rh at 1.98 Å", "O2": "1 Cu at 1.92 Å, 2 Rh at 1.99 and 2.01 Å and 1 Se at 2.28 Å", "O3": "1 Se at 1.71 Å and 2 Cu at 2.03 and 2.04 Å"}, "shortest_distances_of_other_pairs_Å": {"Rh–Rh": 3.04, "Cu–Cu": 3.17, "Cu–Rh": 3.34}, "lowest_mixture_of_other_formulas": [{"formula": "Cu2O(SeO3)", "space_group": "P2_1/c", "share_of_atoms": 0.7, "formation_energy_eV_per_atom": -0.788, "structure_is_from": "the Materials Project"}, {"formula": "RhO2", "space_group": "P4_2/mnm", "share_of_atoms": 0.3, "formation_energy_eV_per_atom": -0.956, "structure_is_from": "the Materials Project"}], "energy_above_that_mixture_meV_per_atom": 135}, "structure": {"cell": {"a": 9.63, "b": 8.905, "c": 5.203, "beta": 96.73}, "sites": [["Cu", "8f", 0.1961, 0.102, 0.2989], ["Rh", "4e", 0, 0.4121, 0.25], ["Se", "4e", 0, 0.7829, 0.25], ["O", "8f", 0.1019, 0.2519, 0.0868], ["O", "8f", 0.1075, 0.422, 0.5996], ["O", "8f", 0.1227, 0.0979, 0.651]], "relaxed_in": "r²SCAN", "before_relaxation": {"source": "a calculated one from the Alexandria database", "space_group": "C2/c", "cell": {"a": 9.76, "b": 9.048, "c": 5.303, "beta": 98.42}, "sites": [["Cu", "8f", 0.1913, 0.0983, 0.3115], ["Rh", "4e", 0, 0.4113, 0.25], ["Se", "4e", 0, 0.781, 0.25], ["O", "8f", 0.1034, 0.2527, 0.0983], ["O", "8f", 0.1082, 0.4227, 0.6035], ["O", "8f", 0.1223, 0.0965, 0.6565]]}}, "notes_on_the_results": {"notes": ["DFT reaches this structure both by itself and after a learned potential has taken the relaxation's first steps. No distortion of lower symmetry was looked for, except any that an order of spins or orbitals brings, so the crystal may be unstable against one.", "Through its 4 O, Cu shares corners with 2 Cu (Cu–O–Cu 102°), 3 Rh and 4 Se. Through its 6 O, Rh shares edges with 2 Rh and 3 Se, and corners with 6 Cu. Through its 6 O, Se shares edges with 3 Rh, and corners with 8 Cu.", "The magnetic order is undecided, since the lowest states are too close to rank with confidence."]}, "run_times": {"relaxation_and_ground_state": ["The learned potential PET-MAD, first guess at the structure, which DFT may not use (20 atoms): 17 s on 4 vCPUs (AMD EPYC).", "r²SCAN single point, 3 runs (20 atoms): from 17 s (128 k-points, light settings) to 22 s (48 k-points, spin-polarised) on 4 vCPUs (AMD EPYC), summing to 59 s.", "r²SCAN single point, 13 runs (spin-polarised): from 13 s (20 atoms, 128 k-points, light settings) to 4.3 min (80 atoms, 112 k-points) on 16 vCPUs (AMD EPYC), summing to 10 min.", "r²SCAN relaxation, 3 runs (spin-polarised): from 21 s (20 atoms, 64 k-points, 7 steps) to 4.8 min (80 atoms, 60 k-points, 7 steps) on 16 vCPUs (AMD EPYC), summing to 6.3 min.", "r²SCAN single point with band energies, 2 runs (20 atoms, 448 k-points, spin-polarised): 38 s (bands at 40 k-points) and 67 s (bands at 298 k-points) on 16 vCPUs (AMD EPYC).", "Together these used 5.0 vCPU-hours."]}}